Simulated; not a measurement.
{"formula": "TlBF4", "space_group": "Pnma", "property": "dielectric response", "method": {"name": "r²SCAN perturbation theory, at 0 K", "program": "dft", "known_error": "In our tests against measurements, in r²SCAN, electronic permittivities of main-group and closed-shell compounds were typically 4% too high (65 crystals), and static ones under 20 were 4% off (85, mostly measured at room temperature)."}, "notes": ["The indices and the reflectance, at normal incidence, hold well below the gap and above the vibrations, and the polarisability is by Clausius and Mossotti's relation. A single permittivity is a mean over directions, and the single index and the reflectance follow from the mean electronic permittivity. The principal indices are listed lowest first, and the birefringence is their spread.", "Tensors have x along a and y in the plane of a and b, and a Born tensor is that of the atom at its site's listed position, with a row for each direction of the field. An element's sites are numbered in the structure's order.", "The listed frequencies are harmonic, at Γ and transverse, with each degenerate set given once. Stability away from Γ wasn't calculated.", "The values leave out spin–orbit coupling.", "The remaining notes are on the crystal's structure and ground state.", "Without spin–orbit coupling, the gap in r²SCAN of a halide of Tl or Pb is typically about 10% too narrow.", "With spin–orbit coupling a gap in r²SCAN is usually too narrow, so it needn't be nearer the real one than the gap without."], "values": {"static_permittivity": 9.13, "electronic_permittivity": 2.3, "ionic_permittivity": 6.84, "refractive_index": 1.52, "principal_refractive_indices": [1.513, 1.515, 1.518], "birefringence": 0.005, "reflectance_below_the_gap": 0.042, "electronic_polarisability_Å3_per_formula_unit": 6.65, "static_permittivity_tensor": [[8.29, 0, 0], [0, 10.2, 0], [0, 0, 8.95]], "electronic_permittivity_tensor": [[2.3, 0, 0], [0, 2.29, 0], [0, 0, 2.29]], "born_charges_e": [{"site": "Tl", "mean": 1.65, "tensor": [[1.75, 0, 0.03], [0, 1.56, 0], [0.03, 0, 1.64]]}, {"site": "B", "mean": 2.45, "tensor": [[2.43, 0, 0.04], [0, 2.52, 0], [-0.05, 0, 2.41]]}, {"site": "F1", "mean": -1.02, "tensor": [[-1.0, 0, 0.38], [0, -0.84, 0], [0.37, 0, -1.21]]}, {"site": "F2", "mean": -0.97, "tensor": [[-1.35, 0, 0.41], [0, -0.69, 0], [0.38, 0, -0.86]]}, {"site": "F3", "mean": -1.06, "tensor": [[-0.91, 0.02, -0.02], [0, -1.28, 0.25], [0.01, 0.26, -0.99]]}], "infrared_active_frequencies_cm-1": [41, 46, 46, 50, 57, 74, 79, 86, 92, 97, 124, 347, 354, 359, 509, 509, 513, 519, 522, 763, 763, 995, 1024, 1030, 1075, 1145], "permittivity_that_each_adds": [0.36, 0.0, 1.84, 0.75, 0.46, 0.97, 0.85, 0.6, 0.54, 0.04, 0.02, 0.0, 0.0, 0.0, 0.01, 0.01, 0.0, 0.01, 0.0, 0.0, 0.0, 0.14, 0.12, 0.0, 0.11, 0.0], "other_optical_frequencies_cm-1": [27, 28, 29, 31, 34, 38, 48, 49, 67, 68, 68, 70, 76, 83, 85, 88, 89, 89, 91, 93, 93, 109, 347, 348, 349, 349, 352, 509, 513, 514, 515, 515, 518, 524, 764, 764, 997, 1006, 1014, 1031, 1057, 1076, 1096], "highest_polar_longitudinal_frequency_cm-1": 1152}, "structure": {"cell": {"a": 9.136, "b": 5.56, "c": 7.265}, "sites": [["Tl", "4c", 0.1839, 0.25, 0.1653], ["B", "4c", 0.0655, 0.25, 0.6914], ["F", "4c", 0.1807, 0.25, 0.5641], ["F", "4c", 0.4305, 0.25, 0.8968], ["F", "8d", 0.0778, 0.0444, 0.8044]], "relaxed_in": "r²SCAN", "starting_structure": "a measured one from the Crystallography Open Database"}, "ground_state": {"method": "r²SCAN", "program": "dft", "energy_above_hull_meV_per_atom": 0, "magnetic_order": "none"}, "notes_on_the_results": {"notes": ["Of the 6.84 that the ions add to the mean permittivity, 1.84 comes from the vibration at 46 cm⁻¹ (kinetic energy 77% F and 18% Tl), 0.97 from that at 74 cm⁻¹ (66% F and 25% Tl) and 0.85 from that at 79 cm⁻¹ (79% F and 14% Tl). The lowest vibration that adds 0.1 or more is at 41 cm⁻¹ (69% F and 29% Tl), and adds 0.36. The polar vibrations' mean frequency, weighted by what each adds and taken over inverse squares, is 59 cm⁻¹.", "The lowest optical vibration's kinetic energy is 66% Tl and 32% F, and the highest one's 80% B and 20% F.", "The structure's symmetry forbids piezoelectricity."]}, "run_times": {"this_property": ["r²SCAN DFPT Γ-point phonons, permittivity and Born charges with their ground state (24 atoms, 24 k-points, further k-points of its own for the field's response): 40 s on 16 vCPUs (AMD EPYC)."]}}